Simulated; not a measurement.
{"formula": "LaPd2Ag3", "space_group": "P6/mmm", "property": "electric field gradients and quadrupole couplings", "method": {"name": "r²SCAN", "program": "our DFT code", "known_error": "In our tests on 74 crystals, 83 quadrupole couplings of various elements lay typically 10% from the measured ones, and within 25% four times in five, though small ones can be far off."}, "notes": ["The gradients are for atoms at rest. Vzz is the tensor's principal value of largest size. A coupling is the size of eQVzz/h, for the isotope's tabulated quadrupole moment Q (Stone, IAEA, INDC(NDS)-0833, 2021).", "The gradient at Pd is what is left of large parts that cancel. In our repeats of gradients over 0.3 × 10²¹ V/m² that passed our other checks, our DFT code's and VASP's sizes differed by over a quarter at 3 of 36 sites of Pd and 12 of 55 of Pt."], "caution": "Some of these results are doubtful; see the notes after them.", "structure": {"cell": {"a": 5.455, "c": 4.624}, "sites": [["La", "1a", 0, 0, 0], ["Pd", "2c", "1/3", "2/3", 0], ["Ag", "3g", 0.5, 0, 0.5]], "relaxed_in": "r²SCAN", "starting_structure": "a calculated one from the Alexandria database"}, "values": {"sites": {"La": {"Vzz_1e21_V_per_m2": 13.3, "asymmetry": 0.0, "Vzz_axis": "along c", "isotope": "139La", "quadrupole_coupling_size_MHz": 66.2, "highest_NQR_line_MHz": 14.2}, "Pd": {"Vzz_1e21_V_per_m2": -6.92, "asymmetry": 0.0, "isotope": "105Pd", "quadrupole_coupling_size_MHz": 110, "highest_NQR_line_MHz": 33.1}, "Ag": {"Vzz_1e21_V_per_m2": 10.6, "asymmetry": 0.64}}}, "ground_state": {"method": "r²SCAN", "program": "our DFT code", "energy_above_hull_meV_per_atom": 14, "magnetic_order": "none"}, "notes_on_the_results": {"notes": ["At Pd and Ag, a coarser mesh of k-points may change the gradient by up to a quarter, or by 0.04 × 10²¹ V/m² where it is small."]}, "run_times": {"this_property": ["Our DFT code, r²SCAN single point with electric field gradients, 2 runs (6 atoms): 23 s (2,016 k-points) and 36 s (4,050 k-points) on 4 vCPUs (AMD EPYC)."]}}